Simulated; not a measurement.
{"formula": "ScPtAl", "space_group": "Pnma", "property": "surface energy and work function", "of": {"face": "(1 0 1)", "termination": "ScPt, with Sc at 0.28 Å beneath it as cut"}, "method": {"name": "r²SCAN on a slab", "program": "dft", "known_error": "In our r²SCAN tests, work functions were 0.2 eV too low on average and up to 0.7 (37 faces of 16 crystals), and five elements' mean surface energies within 21% of measurement; compounds' are untested."}, "notes": ["The surface stress is rough: in our test on one face of a metal, it went from 0.8 to 1.9 N/m with the mesh and the thickness.", "The cut breaks 14.0 Sc–Al (3.05 to 3.14 Å), 14.0 Sc–Pt (2.72 to 2.89 Å), 14.0 Sc–Sc (3.38 to 3.52 Å) and 4.7 Pt–Al (2.54 Å) bonds per nm², for the two new faces together.", "The slab is bare and stoichiometric. A learned potential (PET-OMat) chose its cut and starting positions, from which r²SCAN relaxed it. A reconstruction may have been missed, and no other thickness was tried.", "The values leave out spin–orbit coupling."], "caution": "The crystal's structure or ground state is in some doubt; see the notes after the results.", "structure": {"cell": {"a": 6.453, "b": 4.31, "c": 7.534}, "sites": [["Sc", "4c", 0.0259, 0.25, 0.1833], ["Pt", "4c", 0.2623, 0.25, 0.8849], ["Al", "4c", 0.1504, 0.25, 0.5621]], "relaxed_in": "r²SCAN", "starting_structure": "a calculated one from the Open Quantum Materials Database", "slab": {"atoms": 36, "thickness_A": 14.7, "surface_cell": {"a": 4.31, "b": 9.92, "gamma": 90.0}}}, "values": {"surface_energy_J_per_m2": 1.55, "work_function_eV": 3.65, "tensile_surface_stress_averaged_over_directions_N_per_m": 2.0, "outer_atoms_move_out_from_slab_middle_A": {"Sc": -0.14, "Pt": -0.21}}, "ground_state": {"method": "r²SCAN", "program": "dft", "energy_above_hull_meV_per_atom": 0, "magnetic_order": "none"}, "notes_on_the_results": {"notes": ["The remaining notes are on the crystal's structure and ground state.", "Learned potentials relaxed some other structures of this formula and put them higher, and DFT didn't calculate them, so one may still be lower."]}, "run_times": {"this_property": ["The learned potential PET-OMat, first guess at the structure, which DFT may not use (12 atoms): 11 s on 4 vCPUs (AMD EPYC).", "The learned potential PET-OMat, screening and relaxations of candidate slabs, 4 runs (at most 112 atoms): from 34 s (1 face) to 2.4 min (13 faces) on 16 vCPUs (Intel Xeon), summing to 4.4 min.", "r²SCAN relaxation in a fixed cell (36 atoms, 36 k-points, cell with vacuum, 5 steps): 4 s on one H100 GPU.", "r²SCAN relaxation in a fixed cell, 2 runs (24 atoms, cell with vacuum, 5 steps): 62 s (45 k-points) and 2.2 min (54 k-points) on 4 vCPUs (Intel Xeon 6975P-C).", "r²SCAN single point, 4 runs: from 28 s (12 atoms, 1,144 k-points) to 92 s (24 atoms, 104 k-points, cell with vacuum) on 4 vCPUs, summing to 4.0 min.", "r²SCAN single point, 2 runs: 24 s (12 atoms, 1,092 k-points) and 43 s (24 atoms, 117 k-points, cell with vacuum) on 16 vCPUs (AMD EPYC).", "Together these used 2.0 vCPU-hours and 4 s of an H100.", "These runs were for 3 cuts of its faces together."]}}